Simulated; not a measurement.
{"formula": "SrAuVTe3", "space_group": "P2_1/m", "property": "band gap", "method": {"name": "HSE06, without phonons or spin–orbit coupling", "program": "dft", "known_error": "In our tests HSE06 left no gap in two magnets that are measured to have one of about 1 eV or more."}, "notes": ["The calculation keeps the crystal's symmetry, so it could miss a gap that needs orbitals or charges to order, or atoms to pair.", "The remaining notes are on the crystal's structure and ground state.", "r²SCAN+rVV10 can give a metal moments that are too large, or that the real one lacks, and can choose the wrong order."], "structure": {"cell": {"a": 8.118, "b": 4.221, "c": 9.792, "beta": 103.41}, "sites": [["Sr", "2e", 0.202, 0.25, 0.2654], ["Au", "2e", 0.083, 0.25, 0.5882], ["V", "2e", 0.6724, 0.25, 0.1644], ["Te", "2e", 0.1074, 0.25, 0.8714], ["Te", "2e", 0.5633, 0.25, 0.8663], ["Te", "2e", 0.7073, 0.25, 0.4538]], "relaxed_in": "r²SCAN+rVV10", "starting_structure": "a calculated one from the Open Quantum Materials Database"}, "values": {"band_gap_eV": 0.0}, "ground_state": {"method": "r²SCAN+rVV10", "program": "dft", "energy_above_hull_meV_per_atom": 119, "band_gap_eV": 0.0, "band_gap_with_spin_orbit_eV": 0.0, "magnetic_order": "ferromagnetic"}, "notes_on_the_results": {"notes": ["It isn't counted as a half-metal in HSE06: the minority spin has a gap of 0.69 eV, but the Fermi level lies at or beyond its lower edge."]}, "run_times": {"this_property": ["HSE06 single point with band energies (12 atoms, 48 k-points, bands at 10 k-points, spin-polarised): 3.1 min on 16 vCPUs (AMD EPYC).", "HSE06 single point with band energies (12 atoms, 48 k-points, bands at 10 k-points, spin-polarised): 1.8 min on 32 vCPUs (AMD EPYC).", "PBEsol+U single point, 2 runs (12 atoms, 8 k-points, spin-polarised): 8 to 10 s each on 4 vCPUs.", "PBEsol+U search for the lowest filling of the orbitals (12 atoms, 8 k-points, spin-polarised, light settings): 10 s on 4 vCPUs (Intel Xeon).", "Together these used 1.8 vCPU-hours."]}}